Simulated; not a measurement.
{"material": "amorphous Si₅₂Y₂₉K₁₃Ca₆ oxide", "nominal_atomic_percent": {"Ca": 2.31, "K": 5.0, "O": 61.54, "Si": 20.0, "Y": 11.15}, "how_its_cells_were_made": "The learned potential PET-MAD-S 1.6 cooled 6 melts of about 99 atoms (starting temperature 3700 to 4100 K) at 81 to 90 K/ps, with its pressure corrected to DFT's, to 45% of their starting temperature, and then to 300 K in a few ps. VASP, in r²SCAN+rVV10 without spin, then relaxed each glass's atoms and volume at 0 K. Springs kept the hot anions from pairing. So fast a quench leaves more disorder than a real glass has, and the composition may really crystallise or unmix.", "cell": "Number 4 of 6. One cell's values scatter about the glass's.", "atoms_in_the_cell": {"Ca": 2, "K": 5, "O": 61, "Si": 20, "Y": 11}, "structure": {"method": "A learned potential's quench, last relaxed in r²SCAN+rVV10 by our DFT code.", "cubic_cell_side_angstrom": 11.253, "positions_angstrom": {"Ca": [[6.17, 2.04, 5.59], [0.46, 4.77, 7.35]], "K": [[1.89, 7.13, 9.68], [11.17, 9.06, 2.79], [0.21, 1.17, 7.18], [2.98, 9.49, 5.5], [5.73, 5.64, 4.76]], "O": [[5.16, 6.45, 1.84], [4.14, 2.91, 4.68], [1.31, 0.62, 9.43], [8.93, 0.85, 0.95], [4.65, 0.53, 3.07], [7.09, 4.81, 1.25], [4.85, 4.73, 7.48], [3.11, 9.98, 8.47], [5.14, 8.93, 7.27], [1.11, 5.03, 0.19], [5.12, 8.94, 9.98], [8.56, 7.67, 0.62], [7.83, 6.7, 3.43], [2.44, 4.71, 2.58], [9.85, 10.9, 8.88], [0.73, 9.36, 8.93], [9.97, 2.52, 5.18], [2.28, 10.02, 11.02], [9.72, 4.17, 0.55], [2.57, 3.21, 6.82], [3.39, 7.36, 3.68], [8.81, 9.14, 4.01], [9.33, 7.12, 5.59], [5.85, 6.24, 10.64], [4.41, 8.86, 1.65], [10.28, 9.21, 6.9], [9.77, 4.12, 3.16], [4.58, 4.13, 0.54], [6.29, 2.11, 7.93], [0.49, 2.25, 3.38], [10.99, 0.01, 4.72], [9.31, 2.08, 9.67], [7.14, 0.51, 4.16], [2.6, 5.75, 6.48], [0.61, 7.87, 5.14], [7.59, 9.98, 7.08], [8.44, 1.36, 6.68], [0.56, 2.57, 11.16], [6.67, 10.76, 1.67], [9.59, 8.36, 9.48], [1.65, 11.09, 2.92], [4.21, 1.19, 6.66], [10.74, 4.32, 9.5], [2.05, 1.17, 5.19], [0.45, 4.41, 5.02], [6.83, 8.05, 5.43], [2.62, 6.91, 1.15], [7.54, 3.74, 5.74], [7.13, 7.37, 7.95], [3.17, 1.71, 0.98], [10.41, 9.76, 0.33], [0.31, 6.33, 2.38], [3.89, 1.99, 9.22], [6.91, 1.05, 10.69], [6.4, 2.15, 2.15], [5.42, 11.13, 8.61], [7.88, 9.9, 10.83], [2.5, 4.65, 8.9], [11.16, 6.81, 7.51], [9.58, 3.63, 7.47], [7.95, 4.24, 9.58]], "Si": [[9.32, 3.58, 9.08], [10.82, 3.42, 4.1], [5.65, 5.32, 0.72], [6.75, 8.58, 6.97], [3.84, 7.43, 2.15], [7.63, 0.03, 0.45], [8.79, 2.9, 6.21], [3.25, 4.64, 7.46], [10.41, 9.41, 8.53], [1.89, 10.38, 9.52], [1.6, 5.7, 1.62], [11.13, 4.0, 11.08], [8.22, 7.75, 4.56], [10.71, 7.7, 6.27], [4.69, 9.67, 8.65], [4.88, 1.39, 8.18], [6.25, 0.65, 2.82], [0.93, 0.79, 3.99], [3.2, 2.16, 5.76], [9.25, 8.85, 11.0]], "Y": [[6.47, 5.52, 8.64], [9.18, 5.81, 2.04], [6.22, 8.3, 0.4], [7.84, 2.89, 0.47], [4.12, 2.86, 2.42], [3.24, 10.87, 1.52], [2.76, 3.04, 10.56], [10.76, 0.61, 10.79], [7.72, 0.47, 8.59], [8.9, 10.86, 5.24], [1.73, 6.11, 4.52]]}}, "density": {"method": "The volume that VASP's r²SCAN+rVV10 gave after the learned potential's quench.", "known_error": "It was 4% from the measured density (root mean square) in 45 oxide glasses and dense films.", "g_per_cm3": 3.25}, "thermal_conductivity": {"method": "Calculated by the harmonic theory of Allen and Feldman, in r²SCAN+rVV10 without spin, by our plane-wave PAW DFT code. That relaxed the cell's atoms again at its volume, to 0.003 eV/Å, and found its force constants by perturbation theory, at 500 eV and Γ. They were interpolated to 4×4×4 wavevectors, with the long-ranged forces of the Born charges. A mode's diffusivity sums its couplings to the others by the heat flux, and we gave that sum's delta function a Gaussian's standard deviation of 1.2 meV, which is four spacings of the lower half of the modes. The modes have Bose–Einstein statistics, and the structure is frozen at every temperature. Anharmonicity, the long free paths of sound waves, any electrons' heat and a film's interfaces are left out.", "known_error": "It usually reads low, and it failed its check on films. For about 55 bulk oxide glasses at room temperature, it gave a median 0.8 of the measured value, and 0.65 to 1.1 for eight in ten. About a quarter of those were measured as diffusivities, which we multiplied by our own heat capacities. For 19 oxide and nitride films the median was 0.8 too, but that range was 0.5 to 1.6, and it predicted the changes between one laboratory's films no better than assuming none. In–Zn and In–Ga–Zn oxides read 0.45 to 0.75, and no oxide of Hf or Zr could be checked. Other temperatures are nearly unchecked, and the cold values can be much lower still, as Si₃N₄'s was at 100 K.", "at_300_k_w_per_m_k": 0.656, "along_x_y_and_z_at_300_k_w_per_m_k": [0.743, 0.539, 0.687], "by_temperature_w_per_m_k": {"100 K": 0.386, "150 K": 0.495, "200 K": 0.567, "250 K": 0.618, "300 K": 0.656, "400 K": 0.709, "500 K": 0.742, "600 K": 0.764}}, "dielectric_response": {"method": "Perturbation theory in r²SCAN+rVV10 by our DFT code, on a shifted 2×2×2 mesh, with the ions' part from the harmonic modes at Γ. One soft mode can dominate that part in a cell.", "known_error": "These weren't themselves checked against measurements. In 356 oxide cells both constants were a median 2% above those of a method in VASP, whose static constant erred by about 25% against measured oxides. That one was 1.6 to 1.8 times too high for five of nine films with much La or Zr, and only 0.4 to 0.6 of the four highest measured constants, those of Nb₂O₅, SrTa₂O₆, LaLuO₃ and a bismuth borate.", "electronic_dielectric_constant": 2.72, "static_dielectric_constant": 9.17, "mean_born_charges_e": {"Ca": 2.28, "K": 1.22, "O": -1.84, "Si": 3.11, "Y": 3.59}}, "run_times": ["r²SCAN+rVV10 relaxation, perturbation theory with a field and Allen–Feldman sums in our DFT code (99 atoms): 482 s on 16 vCPUs (AMD EPYC)."]}